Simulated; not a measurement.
{"formula": "CaY2ZrO6", "space_group": "R3", "property": "point defect", "of": {"defect": "Al on Zr's site"}, "method": {"name": "r²SCAN supercell at one k-point, searched from several starting structures in PBEsol, relaxed in VASP, given its energies by single points in our DFT code, corrected for its size, and set against HSE06's band edges", "program": "VASP 6.6.1 for the supercells' structures, with our DFT code for their energies, our DFT code for the band edges and the permittivity, and pydefect 0.10.1 for the correction", "known_error": "Twenty-four acceptors' levels were 0.26 eV from measured ones on average, and mostly too deep, and localised holes were up to 0.8 eV too deep; formation energies were 0.5 eV off for Schottky and Frenkel pairs, nearly all in halides, and a like calculation of neutral oxygen vacancies was 0.8 eV off. All those tests but the oxygen vacancies' had VASP's energies for the supercells, and not our DFT code's. The cells weren't relaxed again in our DFT code, which would usually change the energies only slightly. A capture's relaxation and emission peak are more sensitive to that."}, "notes": ["Charges from +3 to −1 were calculated, in a supercell of 60 atoms whose images lie 10.0 Å apart. There, at one mean-value k-point, away from Γ, VASP relaxed 18 defect structures with PBEsol, and then, with r²SCAN, the best at each charge that the defect held. A relaxation stops, often at its first step in the second functional, once it is predicted to gain under 4 meV more in the first or 8 meV in the second, and that gain is counted. One that runs out of steps may have up to 50 meV left. The size correction (after Kumagai and Oba) uses a static permittivity of 14.8 to 15.3 by axis.", "Each charge's spin was chosen at a k-point that splits degenerate levels, and in PBEsol unless another came close there, so a higher one may be the true one. Only the nearest neighbours are listed, so longer bonds may be left out. HSE06 often makes so wide a gap too narrow, by a few tenths of an eV or, in the widest, by over 2 eV, so levels may lie further from one edge or both than is given, and one just inside the true gap may be missed. The edges' error also passes into the formation energies of charged states, and of those with a shallow or localised carrier.", "The remaining notes are on the crystal's structure and ground state.", "The gap in r²SCAN is typically 20 to 30% too narrow, by our tests."], "caution": "Some of these results are doubtful; see the notes after them.", "structure": {"cell": {"a": 5.707, "c": 14.949}, "sites": [["Ca", "3a", 0, 0, 0], ["Y", "3a", 0, 0, 0.2188], ["Y", "3a", 0, 0, 0.7207], ["Zr", "3a", 0, 0, 0.5086], ["O", "9b", 0.01, 0.3697, 0.7807], ["O", "9b", 0.0586, 0.6748, 0.2741]], "relaxed_in": "r²SCAN", "starting_structure": "a calculated one from the Alexandria database"}, "values": {"host_band_gap_eV": 6.23, "stable_charges": [0, -1], "further_charges_may_be_stable": true, "transition_levels": [{"charges": "0/-1", "above_valence_band_eV": 1.57, "below_conduction_band_eV": 4.66, "kind": "hole localised at the defect"}], "formation_energy_with_fermi_level_at_valence_band_top_eV": {"0": 2.37, "-1": 3.94}, "formation_energy_with_fermi_level_in_mid_gap_eV": 0.82, "growth_for_these_energies": {"favours_the_defect": "most", "chemical_potentials_from_elements_at_0_K_eV": {"Al": -6.86, "Zr": -9.29}, "in_equilibrium_with": ["the phases into which the crystal would decompose, in its place", "O₂ gas at 1000 K and 1 bar", "solid Y₂O₃ from the Materials Project", "solid CaZrO₃ from the Materials Project", "solid YAlO₃ from the Materials Project", "solid Ca₂ZrO₄ (structure by analogy)"]}, "unpaired_electrons": {"0": 1, "-1": 0}, "capture_of_a_carrier": {"charge_before": 0, "captures": "electron", "zero_phonon_line_eV": 4.66, "relaxation_energy_eV": 1.29, "mean_phonon_energy_meV": 54, "huang_rhys_factor": 24.0, "classical_barrier_to_nonradiative_capture_eV": 2.19, "emission_peak_if_radiative_eV": 3.36, "emission_width_at_300_K_eV": 0.7}}, "ground_state": {"method": "r²SCAN", "program": "our DFT code", "energy_above_hull_meV_per_atom": 43, "magnetic_order": "none"}, "notes_on_the_results": {"notes": ["Aligned by the mean electrostatic potential, HSE06's valence-band top lies 0.75 eV below r²SCAN's, and its conduction-band bottom 0.30 eV above r²SCAN's, whose gap is 5.17 eV with the supercell's settings. Unless it is said below, a deep level stays put while those edges move, so its depth changes by that edge's shift.", "The formation energies and levels are from single points in our DFT code with r²SCAN, at the same k-point, on the structures that VASP relaxed: the perfect cell's and the defect's at charges of +3, +2, +1, 0 and −1, and also as the trapped hole distorts it. The elements' energies are our DFT code's too, as the chemical potentials are. The structures, the spins, the orbitals that decide which states count and the relaxation that follows a capture are VASP's. So are r²SCAN's own gap and band edges above, and the energy by which the perfect crystal traps a carrier, which therefore compares only roughly with the energies here.", "At the level (0/−1) the hole is localised on a pair of O that were 2.86 Å apart. Its energy is taken from the orbital that it empties, in the distorted cell with that orbital filled, since r²SCAN would spread it out, and moves with the valence-band top from r²SCAN to HSE06.", "At a charge of −1, it has 6 O at 1.97 to 2.09 Å, where Zr had 6 O at 2.08 to 2.17 Å. At a charge of +1, with two unpaired electrons and 87% of the atoms' spin on four O, it has 6 O at 1.89 to 2.04 Å, where Zr had 6 O at 2.08 to 2.17 Å. At a charge of +2, with three unpaired electrons and 88% of the atoms' spin on six O, it has 6 O at 1.88 to 1.93 Å, where Zr had 6 O at 2.08 to 2.17 Å. At a charge of 0 the defect has the localised hole. It is shared by two O, which close from 2.86 to 2.44 Å and hold 50% and 35% of its orbital.", "These energies put the crystal 43 meV per atom above its competing phases of other formulas, so it is taken as level with them, which narrows the chemical potentials' range or fixes them.", "At a charge of 0 the defect can capture an electron from the conduction-band bottom, which frees 4.66 eV. The atoms then move, by 2.4 amu^½ Å in mass-weighted distance, and give 1.29 eV to phonons, so the emission peaks at 3.36 eV. Of that relaxation, 0.40 eV is the correction for the cell's size, mostly for the ions' polarisation beyond it. The motion and its forces are only those within the cell. By the forces that set off that motion, the phonons' mean energy is 54 meV, and so the Huang–Rhys factor is 24. That makes the band 0.62 eV wide at half its height in the cold, and 0.70 eV at 300 K. The two states' parabolas cross 2.2 eV up, which is the classical barrier to capture without light. Any error in HSE06's gap passes into these energies. Stiff modes rule the phonons' mean energy, so the Huang–Rhys factor is a lower bound. The electron is taken from its band's edge, though by this method it first traps itself in this crystal, by 0.60 eV, which would lower the zero-phonon line by as much. In our tests in GaN, this method's emission peaks were 0.15 to 0.9 eV too low.", "The spin isn't settled, since with one unpaired electron the charge of +2 lies only about 0.10 eV higher than with three.", "At a charge of +2 the last hole lies on the host, is repelled by the defect, and is bound by less than the valence-band top moves from r²SCAN to HSE06, so that charge isn't counted. At a charge of +1, but for the move of the valence-band top to HSE06's, holes are bound hardly more deeply than in the perfect crystal, if at all, and may lie on the host. So that charge isn't counted. By this method a hole also traps itself in the perfect crystal, by 0.76 eV, so no more than the rest of its depth binds it to the defect. Whether a charge more positive than 0 is stable isn't known, since that turns on an energy that this method can't give.", "These numbers aren't settled, and are only for information. With the Fermi level at the valence-band top, the formation energy came out at 0.89 eV at a charge of +2 and 1.58 eV at +1. Counted from the valence-band top, the runs put the level (+2/+1) at 0.70 eV and the level (+1/0) at 0.78 eV.", "O₂ is taken as no richer than at 1000 K and 1 bar, and all else is at 0 K. With the Fermi level less than 2.29 eV below the conduction-band bottom its energy is below zero, so it would form until it had pushed the Fermi level back."]}, "run_times": {"this_property": ["Our DFT code, r²SCAN single point (10 atoms, 4×4×4 k-mesh): 6 s on 4 vCPUs (AMD EPYC).", "Our DFT code, HSE06 single point with band energies (10 atoms, 50 k-points, bands at 6 k-points): 74 s on 16 vCPUs (AMD EPYC).", "Our DFT code, r²SCAN single point with band energies (10 atoms, 5×5×5 k-mesh, bands at 4 k-points): 5 s on 4 vCPUs (AMD EPYC).", "Our DFT code, r²SCAN DFPT Γ-point phonons, permittivity and Born charges with their ground state (10 atoms, 4×4×4 k-mesh, further k-points of its own for the field's response): 19 s on 16 vCPUs (AMD EPYC).", "pydefect, finite-size charge corrections, 30 runs: 2 to 4 s each on 4 vCPUs, summing to 67 s.", "Our DFT code, r²SCAN single point, 7 runs (60 atoms, 1 k-point): from 22 s to 2.2 min (spin-polarised, charged cell) on 4 vCPUs (Intel Xeon), summing to 8.7 min.", "Our DFT code, r²SCAN single point with band energies (10 atoms, 5×5×5 k-mesh, bands at 16 k-points): 35 s on 4 vCPUs (Intel Xeon).", "Its runs, timed or not, include those on the perfect crystal, and any on an element, but not those behind its hull of competing phases."]}}